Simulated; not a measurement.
{"material": "amorphous SiO₂/largely crystalline HfO₂ with an oxide layer of 50% B and 50% Y", "family": "dipole layers between amorphous silica and largely crystalline hafnia", "design": {"dopant": "B", "codopant": "Y", "share": 50}, "added_cations_1e14_per_cm2": {"B": 3.63, "Y": 3.63}, "method": "Learned potentials made this structure. NEP89 quenched the two films, and PET-MAD relaxed them, and then, with every mass set to 25 u, melted the middle of the stack at 5000 K, held it at 3200 K for 4.5 ps, cooled it to 1400 K in 9 ps and then to 100 K, and relaxed it. r²SCAN at 500 eV (PAW, Γ point, dipole correction) then relaxed it for up to 12 steps, towards 0.12 eV/Å. Atoms tagged 0 stayed where the potentials put them, and those tagged 2 moved as one body. The undoped stacks' and crystalline oxides' values were calculated beforehand in the DFT code, with the same PAW files. A threshold shift is the vacuum step of a blank, which is the same stack with a layer of HfO₂, less this stack's.", "check_against_measurements": "This method missed its check: for six elements, differences between mean shifts were 0.32 V off, where 0.25 was allowed and predicting no change gives 0.44. That supports a large change's direction, and not its size. The other quantities are unchecked. No measured shift was compared for B. Measured with Y alone, in other stacks: −0.14 V for 0.1 nm of its oxide, and −0.22 V for 0.7 nm (Zheng et al., IEEE Transactions on Electron Devices, 2022).", "limits": "There is no silicon channel, gate metal or fixed charge, and the layer was put at the interface by hand. The potentials have no explicit long-range electrostatics. PET-MAD's energies favour large dipoles more than r²SCAN's do, so it probably exaggerates differences between layers. The slab's free faces can set its gap. The melt's height is fixed by an assumed volume for each oxide, which the added thickness mostly repeats.", "note": "This is one small glass. Its step scatters from glass to glass by 0.6 to 1.2 V, depending on the layer, so only the mean of many is a prediction. A state's shares are as the DFT code divides it among the atoms, and another division would give other shares.", "zero_of_the_shifts": "The blank only adds HfO₂ to HfO₂, which should shift nothing, yet its vacuum step lies 0.26 ± 0.05 V from that of the stack with no layer, for an unknown cause. So the zero of these shifts is unsure by about that much, and those from the blank were mostly more negative than the measured ones. This layer's mean shift is negative from the blank and positive from the stack with no layer, so the calculation doesn't show which way it moves a threshold.", "threshold_shift_of_all_cells_V": {"mean": -0.194, "standard_error": 0.08, "cells": 128, "mean_from_the_stack_with_no_layer": 0.071}, "r2SCAN": {"vacuum_step_hafnia_less_silica_eV": -1.5, "slab_gap_eV": 4.325, "highest_filled_state_shares": {"O": 0.94, "Si": 0.02, "Hf": 0.01, "B": 0.01, "Y": 0.02}, "lowest_empty_state_shares": {"O": 0.4, "Si": 0.0, "Hf": 0.59, "B": 0.0, "Y": 0.0}, "threshold_shift_V": -0.202, "largest_force_left_eV_per_angstrom": 0.074, "dopants": {"B": {"effective_coordination_number": 2.98, "oxygen_bond_angstrom": 1.376, "share_of_its_oxygens_on_Si": 0.17, "share_of_its_oxygens_on_Hf": 0.75}, "Y": {"effective_coordination_number": 5.35, "oxygen_bond_angstrom": 2.265, "share_of_its_oxygens_on_Si": 0.25, "share_of_its_oxygens_on_Hf": 0.8}}, "Si_O_Si_bridges": 44, "oxygens_on_one_Si": 8, "O_O_bonds": 0}, "structure_from_the_learned_potentials": {"cell_angstrom": [10.5, 10.5, 29.0], "elements": "O O O O O Si Si Si Si O Si Si O O O O O O O O Si Si O O Si Si O O O O Si O O Si Si O O Si O O Si Si Si Si O Si O O O O O O Si Si O O O Si O O O O O Si O O O O O Si O O Hf O Hf Hf Hf Hf O O O O O O O O O O O Hf O O O O O O O O O O O O O O Hf Hf Hf O O O O O Hf Hf Hf O O O O O Hf Hf Hf Hf Hf Hf O Hf O Hf Hf O O O O O Hf Hf O O Hf O O O B O Y B O B O O O Y O B O O Y Y O O O O", "tags": "01101001111001001110010101100011110000111111101110000111000000000011100122111121112121122122212112121221121221212121121212212222112211112122211211111111111111111111", "positions_angstrom": [[1.5, 6.109, 8.672], [8.162, 1.263, 12.109], [0.196, 10.433, 11.81], [9.453, 1.032, 5.345], [9.63, 6.915, 14.228], [4.208, 8.184, 6.35], [9.647, 2.476, 6.14], [0.35, 6.481, 13.265], [0.007, 8.833, 11.313], [3.986, 9.531, 11.074], [7.166, 4.101, 9.634], [3.072, 6.487, 8.539], [7.533, 4.379, 8.041], [10.277, 5.207, 12.436], [8.498, 3.562, 5.727], [2.8, 2.696, 7.664], [2.187, 1.634, 9.93], [0.634, 3.72, 10.52], [3.547, 7.824, 13.132], [9.347, 2.106, 7.703], [7.524, 4.675, 6.455], [9.964, 4.796, 10.892], [7.769, 8.031, 7.784], [3.384, 3.861, 10.661], [6.704, 9.218, 7.814], [0.247, 7.058, 9.007], [9.902, 6.168, 10.032], [3.265, 4.152, 5.58], [8.193, 6.123, 6.071], [9.105, 8.671, 5.544], [2.029, 2.942, 10.901], [5.826, 2.49, 12.6], [9.193, 0.706, 9.823], [6.692, 1.788, 11.468], [9.963, 10.041, 5.857], [0.976, 9.902, 5.337], [5.645, 8.907, 6.629], [2.952, 1.328, 8.529], [6.078, 0.395, 10.96], [2.106, 2.535, 12.483], [4.413, 5.203, 10.792], [3.924, 9.338, 12.713], [9.109, 0.209, 11.343], [3.048, 7.03, 14.467], [0.635, 7.774, 12.323], [2.338, 2.895, 6.108], [3.122, 2.377, 14.951], [3.683, 6.46, 10.045], [5.856, 4.97, 10.033], [3.351, 7.867, 7.703], [0.69, 3.065, 5.976], [9.98, 10.101, 7.479], [4.397, 5.188, 6.218], [5.016, 10.208, 9.987], [5.817, 9.074, 9.166], [4.472, 1.908, 18.09], [5.934, 4.643, 6.015], [2.359, 10.478, 5.952], [3.961, 5.355, 7.786], [3.424, 9.337, 5.53], [2.252, 0.192, 7.584], [2.692, 1.472, 5.358], [4.458, 0.77, 8.793], [8.807, 7.499, 6.677], [10.143, 7.243, 7.54], [4.354, 6.725, 5.603], [0.527, 8.458, 9.809], [8.46, 4.286, 10.628], [6.818, 2.568, 10.03], [9.003, 0.622, 8.26], [7.481, 0.161, 7.831], [4.147, 6.216, 15.305], [3.937, 5.014, 23.234], [5.087, 3.263, 23.659], [7.713, 8.514, 19.534], [3.022, 5.163, 19.503], [0.219, 6.625, 18.444], [1.83, 1.195, 14.313], [10.337, 3.273, 23.663], [1.493, 10.344, 19.928], [1.596, 6.77, 20.053], [8.467, 3.031, 15.342], [2.645, 3.271, 23.61], [7.015, 1.064, 17.752], [5.408, 5.015, 21.845], [9.609, 1.803, 18.233], [9.117, 6.973, 19.561], [5.407, 8.516, 21.842], [10.334, 10.272, 23.658], [5.323, 10.367, 17.805], [7.892, 10.27, 23.608], [7.934, 8.52, 21.651], [5.408, 1.518, 21.84], [4.032, 3.276, 19.88], [2.642, 10.268, 23.605], [9.18, 9.975, 19.259], [2.84, 10.35, 13.322], [2.686, 1.523, 21.65], [1.68, 10.325, 16.044], [2.685, 8.522, 21.646], [10.332, 1.658, 14.867], [5.084, 10.267, 23.655], [5.082, 6.765, 23.658], [7.0, 5.164, 17.728], [8.673, 8.134, 15.452], [1.273, 10.273, 22.132], [2.894, 1.445, 19.571], [7.936, 5.019, 21.653], [10.333, 6.769, 23.659], [3.897, 6.928, 18.952], [7.891, 6.773, 23.608], [7.497, 9.592, 14.512], [6.526, 3.267, 22.133], [8.014, 1.342, 19.467], [1.276, 3.273, 22.134], [1.623, 5.112, 18.047], [6.38, 8.63, 17.959], [7.937, 1.522, 21.652], [4.046, 10.214, 19.503], [7.894, 3.27, 23.61], [0.558, 3.296, 18.089], [3.935, 8.516, 23.231], [9.185, 8.52, 23.236], [7.843, 5.138, 19.52], [6.522, 6.766, 22.134], [9.188, 5.019, 23.237], [2.641, 6.772, 23.601], [3.94, 1.516, 23.234], [9.554, 4.688, 18.462], [0.258, 10.408, 17.964], [6.524, 10.268, 22.133], [0.157, 8.522, 21.846], [1.462, 3.261, 19.961], [7.21, 3.216, 19.926], [3.532, 9.27, 17.227], [2.375, 8.164, 15.442], [9.189, 1.522, 23.237], [2.764, 8.582, 19.405], [0.158, 1.525, 21.846], [2.686, 5.017, 21.648], [1.271, 6.771, 22.13], [1.098, 8.495, 18.177], [6.71, 10.308, 20.021], [0.157, 5.021, 21.844], [9.845, 2.822, 15.365], [0.077, 3.734, 16.089], [7.984, 0.896, 15.807], [6.112, 9.843, 14.542], [1.755, 6.099, 13.99], [4.467, 3.214, 18.54], [7.213, 6.891, 15.734], [5.724, 10.48, 15.712], [4.402, 4.44, 17.958], [8.54, 5.118, 16.237], [9.691, 6.956, 16.803], [2.544, 9.263, 16.22], [5.371, 9.607, 13.448], [9.371, 9.819, 16.521], [5.344, 6.515, 17.114], [4.058, 3.477, 13.297], [4.57, 5.328, 12.364], [8.855, 9.066, 11.329], [1.634, 1.554, 17.977], [6.652, 6.745, 20.039]]}, "structure_after_r2SCAN": {"cell_angstrom": [10.5, 10.5, 29.0], "elements": "O O O O O Si Si Si Si O Si Si O O O O O O O O Si Si O O Si Si O O O O Si O O Si Si O O Si O O Si Si Si Si O Si O O O O O O Si Si O O O Si O O O O O Si O O O O O Si O O Hf O Hf Hf Hf Hf O O O O O O O O O O O Hf O O O O O O O O O O O O O O Hf Hf Hf O O O O O Hf Hf Hf O O O O O Hf Hf Hf Hf Hf Hf O Hf O Hf Hf O O O O O Hf Hf O O Hf O O O B O Y B O B O O O Y O B O O Y Y O O O O", "tags": "01101001111001001110010101100011110000111111101110000111000000000011100122111121112121122122212112121221121221212121121212212222112211112122211211111111111111111111", "positions_angstrom": [[1.5, 6.109, 8.672], [8.125, 1.302, 12.084], [0.132, 10.421, 11.841], [9.453, 1.032, 5.345], [9.38, 6.809, 13.949], [4.208, 8.184, 6.35], [9.647, 2.476, 6.14], [0.218, 6.412, 13.137], [-0.06, 8.84, 11.266], [3.858, 9.555, 10.901], [7.148, 4.094, 9.611], [3.072, 6.487, 8.539], [7.533, 4.379, 8.041], [10.3, 5.091, 12.306], [8.498, 3.562, 5.727], [2.8, 2.696, 7.664], [2.193, 1.642, 9.919], [0.664, 3.774, 10.288], [3.23, 7.863, 12.869], [9.347, 2.106, 7.703], [7.524, 4.675, 6.455], [9.964, 4.768, 10.757], [7.769, 8.031, 7.784], [3.419, 3.897, 10.596], [6.704, 9.218, 7.814], [0.248, 7.067, 8.994], [9.852, 6.18, 9.978], [3.265, 4.152, 5.58], [8.193, 6.123, 6.071], [9.105, 8.671, 5.544], [2.031, 3.02, 10.769], [5.804, 2.468, 12.624], [9.198, 0.742, 9.821], [6.637, 1.791, 11.448], [9.963, 10.041, 5.857], [0.976, 9.902, 5.337], [5.645, 8.907, 6.629], [2.952, 1.328, 8.529], [6.03, 0.388, 10.964], [2.017, 2.663, 12.351], [4.44, 5.245, 10.763], [3.746, 9.348, 12.523], [9.062, 0.229, 11.327], [2.833, 7.134, 14.268], [0.512, 7.736, 12.247], [2.338, 2.895, 6.108], [2.959, 2.479, 14.8], [3.691, 6.494, 10.035], [5.886, 5.02, 10.022], [3.351, 7.867, 7.703], [0.69, 3.065, 5.976], [9.98, 10.101, 7.479], [4.397, 5.188, 6.218], [4.999, 10.204, 9.947], [5.836, 9.071, 9.17], [4.366, 2.233, 17.625], [5.934, 4.643, 6.015], [2.359, 10.478, 5.952], [3.961, 5.355, 7.786], [3.424, 9.337, 5.53], [2.252, 0.192, 7.584], [2.692, 1.472, 5.358], [4.458, 0.77, 8.793], [8.807, 7.499, 6.677], [10.143, 7.243, 7.54], [4.354, 6.725, 5.603], [0.5, 8.479, 9.78], [8.474, 4.214, 10.557], [6.731, 2.579, 10.02], [9.003, 0.622, 8.26], [7.481, 0.161, 7.831], [4.011, 6.458, 15.089], [3.78, 5.346, 22.706], [4.93, 3.595, 23.131], [7.594, 8.841, 19.024], [2.875, 5.465, 18.999], [0.082, 6.923, 17.965], [1.693, 1.342, 14.03], [10.18, 3.604, 23.135], [1.333, 10.688, 19.418], [1.452, 7.07, 19.548], [8.341, 3.344, 14.803], [2.488, 3.602, 23.082], [6.889, 1.404, 17.206], [5.251, 5.346, 21.317], [9.481, 2.143, 17.75], [8.986, 7.297, 19.089], [5.25, 8.848, 21.314], [10.177, 10.603, 23.13], [5.213, 10.691, 17.342], [7.735, 10.602, 23.08], [7.777, 8.851, 21.123], [5.251, 1.849, 21.312], [3.892, 3.58, 19.425], [2.485, 10.599, 23.077], [9.016, 10.312, 18.758], [2.793, 10.473, 13.142], [2.529, 1.854, 21.122], [1.475, 10.482, 15.681], [2.528, 8.853, 21.118], [10.194, 1.907, 14.495], [4.927, 10.598, 23.127], [4.925, 7.096, 23.129], [6.909, 5.457, 17.212], [8.566, 8.404, 14.968], [1.116, 10.604, 21.604], [2.745, 1.768, 19.051], [7.778, 5.35, 21.125], [10.176, 7.1, 23.131], [3.765, 7.244, 18.536], [7.733, 7.104, 23.08], [7.386, 9.839, 14.036], [6.369, 3.598, 21.605], [7.858, 1.684, 18.923], [1.119, 3.604, 21.606], [1.507, 5.43, 17.518], [6.253, 8.96, 17.482], [7.78, 1.854, 21.124], [3.879, 10.537, 18.996], [7.737, 3.602, 23.082], [0.441, 3.621, 17.557], [3.778, 8.847, 22.703], [9.028, 8.851, 22.708], [7.724, 5.46, 18.998], [6.365, 7.098, 21.606], [9.031, 5.35, 22.709], [2.484, 7.103, 23.073], [3.783, 1.848, 22.706], [9.451, 5.002, 17.99], [0.102, 10.728, 17.472], [6.366, 10.599, 21.605], [-0.0, 8.853, 21.318], [1.326, 3.597, 19.435], [7.048, 3.547, 19.402], [3.411, 9.493, 16.764], [2.085, 8.283, 15.165], [9.032, 1.853, 22.709], [2.621, 8.893, 18.91], [0.001, 1.857, 21.318], [2.529, 5.348, 21.12], [1.114, 7.102, 21.602], [0.938, 8.811, 17.732], [6.543, 10.649, 19.478], [-0.001, 5.352, 21.316], [9.71, 3.122, 14.882], [-0.065, 4.064, 15.571], [7.846, 1.198, 15.232], [5.996, 9.963, 14.167], [1.6, 6.09, 13.914], [4.366, 3.532, 18.101], [7.071, 7.278, 15.317], [5.612, 10.716, 15.259], [4.314, 4.759, 17.523], [8.418, 5.428, 15.684], [9.524, 7.312, 16.381], [2.347, 9.419, 15.862], [5.213, 9.438, 13.22], [9.193, 10.119, 16.029], [5.276, 6.872, 16.779], [4.013, 3.518, 13.232], [4.581, 5.363, 12.335], [8.79, 9.09, 11.269], [1.503, 1.875, 17.449], [6.506, 7.063, 19.492]]}, "run_times": ["melt and quench of 2 cells with the learned potential PET-MAD, 64 runs (164 atoms): 2,114 to 5,485 s each on 4 vCPUs (AMD EPYC, Intel Xeon).", "r²SCAN relaxation, 128 runs (164 atoms): 118 to 1,173 s each on 16 vCPUs (AMD EPYC, Intel Xeon).", "HSE06 single point, 4 runs (164 atoms): 602 to 1,145 s each on 16 vCPUs (Intel Xeon)."]}